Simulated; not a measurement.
{"film": "CoSi2", "face": "CoSi₂(110)", "precursor": "Co(iPr-amd)2", "co_reactants": ["SiH4", "H2"], "abbreviations": {"HiPr-amd": "N,N'-diisopropylacetamidine, C8H18N2", "iPr-amd": "N,N'-diisopropylacetamidinate, C8H17N2"}, "about": "A calculated cycle of thermal atomic layer deposition (ALD), in growth on one face of the film itself, so it says nothing of nucleation on another material. Its values are calculated, and use a measurement only where they say so. The precursor and the process may never have been tried, and volatility wasn't calculated. * marks an adsorbed species, (g) a gas and (s) a solid. Formulas show which atoms are joined, and no multiple bonds.", "caveat": "In rev-vdW-DF2's tests of this slab with Cl, CO and an adatom, a finer k-mesh than the energies' moved an energy of adsorption by up to 0.03 eV (1.8%), a wider cell (where the site was the same) by 0.02 eV (1.3%), and more held layers by 0.03 eV (1.8%), where the percentages are of those energies' mean size.", "series": ["Thermal ALD on CoSi₂(110) with SiH4 and then H2, in which the metal's precursor changes", "Thermal ALD on CoSi₂(110) from Co(iPr-amd)2, in which the co-reactant changes", "Thermal ALD from Co(iPr-amd)2 and SiH4 and then H2, in which the film or its face changes"], "conditions": "Co(iPr-amd)2 at 10 Pa for 2 s, then SiH4 at 100 Pa for 10 s, then H2 at 100 Pa for 10 s, each followed by 5 s in vacuum.", "method": {"slab": "The slab was cut from the crystal at rev-vdW-DF2's lattice (a = 5.349 Å), and is 7.6 Å thick, with its lowest 60% of atoms held and Co and Si outermost. In rev-vdW-DF2 its surface energy is 16% above that of the lowest face that was tried, (111), at chemical potentials midway between those of the film's equilibria with its two neighbouring solids.", "dft": "Plane-wave PAW DFT in our DFT code. Each adsorbed fragment and each step was calculated alone on a slab about 11 to 14 Å wide. Learned potentials proposed poses and paths, and rev-vdW-DF2 gave the structures and the adsorbates' harmonic vibrations. r²SCAN+rVV10, optB88-vdW and RPBE are single points on those. optB88-vdW is close kin to rev-vdW-DF2, so their agreement shows little. RPBE has no dispersion, and can leave a molecule unbound on those structures, which acts as a false barrier to its landing, so its kinetics means little for bulky precursors.", "network": "The steps were listed by rule: the loss of each ligand, the scissions of small fragments, chosen transfers of H and of ligands, and the ways to volatile products. A step outside that list may be faster. A metal complex or silane that any of our cycles doses is taken only in the pose in which it lands, even where a step makes it on the face. Some have a form that is lower by 0.2 to about 2 eV, so such a step can be far too slow. A larger ligand breaks down only by the one or two routes that a rough search with the learned potential PET-MAD found easiest, and takes H in one order. That choice matters: for one Ru precursor, adding other cycles' carbon fragments cut the growth 7 to 600 times, and the precursor's own deposition thousands of times.", "rates": "Harmonic transition-state theory, on the adsorbates' own modes less a saddle's lowest, with those under 50 cm⁻¹ raised to that, and ideal gases with their full entropy. There's no tunnelling, and equivalent paths count once. Diffusion and a molecule's landing in its adsorbed state are assumed to have no barrier. An atom joins or leaves a solid, with no barrier, as a bare adatom. On a flat face a lone one usually lies well above the solid, so the last ligand may leave more easily at a real step or island. A metal atom can also do so with one of the face's O, as at a kink, and in a further run with one halogen. Either can give etching, which may or may not be real. Where DFT's layers of a compound film's own elements, or of Al or Zn, gather into islands, atoms also pass straight between those and the solids, which can speed etching as well as growth, though a step's values are a lone adatom's. Other atoms first have to leave theirs.", "simulation": "Our own mean-field rate equations, with 15 sites a nm² and nothing fitted to measurements, ran from the clean face for up to 100 cycles. Residues can go on building up for thousands, so even a growth that isn't marked as still changing may later fall, or stop. By-products never return, one with a metal, Si or B but no C or H leaves no faster than its vapour pressure in that functional allows (where it isn't also a reactant, and the calculated solids and 100 Pa of O2 can make it up; RPBE's is often many powers of ten above the others', and can give false etching), and the face keeps its structure. In a cycle, residues stay on top and block the face, and a solid that their chemical potentials favour is only noted. The precursor was also run by itself, on the steps that all its cycles on this face share, and once more with its metal's carbides, nitrides, oxides and phosphides free to grow and one atomic layer of the film within reach. Any carbon of its own can also become graphite, with no barrier, in a third such run, and in no other. In those three its own O, and its N except on a nitride, are crowded as its other fragments are. No other solid has a surface of its own, so the model can miss the growth of an oxide that ends a real window. The cycles ended sooner only where they repeated exactly, or were very slow to integrate. Any others are marked as still changing if their deposit varied by over 5% plus 0.005 atoms a nm² in the last 30, unless they swing. A swing's mean can depend on the time steps. The metal and each calculated compound of the film's two elements can grow, with no barrier to nucleation or to mixing, though a bare metal atom reaches a compound only through its pure solid, and one atomic layer of the earlier film can react in each cycle, or in the whole of a reactant's run by itself. Many windows rest on that depth. Si or B that nothing takes up stays adsorbed, so its dose limits itself by assumption. Bare foreign adatoms that are under 1e-20 a site name no solid, unless the face also holds islands of them, or bare carbon chains.", "crowding": "A fragment's binding weakens as in DFT's layers of it, or of one with the same two or more atoms other than H, and steeply beyond the densest, which a small cell can make too sharp for a large ligand. Any other, and NH3, is raised by the layer's spreading pressure times its van der Waals footprint, and if it's volatile by at most its binding. Any attraction in DFT's layers is left out, unless single atoms gather into islands. A gas with a calculated vapour pressure counts as volatile above 1e-4 Pa, a sharp switch that can itself start or stop the growth. Only this cycle's own layers lend their curves, so another cycle on this face may crowd the same fragment differently. A molecule that may lie on top of the layer takes almost no room, so one that evaporates slowly can pile up past a layer. A metal complex's saddle is raised as its reactants are, and any other by the mean of its two sides. There are no hydrogen bonds between unlike species, so NH3 and H2O are hindered too much. In 5678 of our rev-vdW-DF2 calculations of a fragment or a saddle in a layer of another, made after this rule was chosen, the mean rise was 0.52 eV, and 0.80 eV by this rule, whose mean error was 0.50 eV (77% of the rises' mean size). 40% of those layers were of O, CO, Cl or F, and 75% on pure metals. A full layer can jam, since a step's products need their whole size in it, which can give a false lack of growth. Growth can be very sensitive to those sizes: making one residue 7% smaller cut one cycle's a hundredfold, and giving fragments that differ only in H their own sizes, in place of one, moved some onsets by over 200 K, in several functionals alike. The model also assumes that H crowds only H, that bare metal atoms crowd only each other, that a co-reactant's own O, N, halogen, Si, B, Al or Zn species crowd only each other (but for O beside a halide or oxide precursor), and that all the rest crowd each other. In DFT's layers those groups do crowd each other. The assumption stands in for a real layer's defects and for reactions on top of it, so the groups' amounts can add up to more than a real face holds. One further run has a single group. Where a layer was calculated in two cells, and its lone fragment binds more strongly in the wider one than in the narrower, that gain is left out, as is any smaller repulsion."}, "checks_against_measurements": ["This model missed our pass mark against published processes (70% of each outcome right, and temperatures within 50 K, better than guessing their median and 75% in order). So did an earlier version, whose cases guided its changes. It ran at its own doses, on flat faces, and is fitted to no case, but wasn't built blind to any. Growth counted, self-limited or not, at any temperature that the paper tried, unless one foreign solid stayed favoured. The figures are rev-vdW-DF2's. Its new cases are too few for a pass. Of 6 processes that grew the metal, it grew it in 3, but all of those are just old cases with one more dose. In 6 that grew an oxide or a nitride, it grew no metal, but nothing else either. For 7 precursors, its temperatures of decomposition were a mean 219 K from the published ones (42% of the absolute temperature; +162 K with its sign), or 120 K (23%; +40 K) if their carbon can become graphite, against 85 K for guessing their median. Many of the published ones are only upper bounds, and one is disputed. On the old cases, which are no test of the changes, it grew the metal in 19 of the 24 that did (RPBE in 4, and rev-vdW-DF2 in 2 if every adsorbate crowds every other), and wrongly in 3 of the 11 that didn't. It was off by 78 K (16%; +58 K) in 18 lowest reported temperatures of growth, against 47 K for guessing, and by 267 K (50%; +255 K) in 8 of decomposition, or 126 K (24%; +37 K) with graphite, against 86 K. Temperatures outside 50 to 650 °C count as those ends, and without graphite 9 of the 15 precursors didn't decompose below 650 °C. Most of the processes that grew the metal burn the ligands of Ru, Rh or Ir, and none confirms the model's growth from a chloride, or of a silicide or an aluminide.", "The model also missed our pass mark on published processes for Co, Cu, Ni, Pt, W and four nitrides, with no silicide or aluminide among them. They were listed beforehand, but the model was then changed after runs on closely related cycles, and a few weren't calculated. In rev-vdW-DF2 it grew the metal in 13 of 15 that did (7 if every adsorbate crowds every other, and 4 in RPBE), though two of those were only a Cu precursor's own decomposition. The count stayed at 13 until more of nitrogen's steps were added, which made it 14, but that came after these results had been seen, so the gain is no test. It grew the metal in just 2 of 12 more that had been set aside as poorer tests. It grew a conducting nitride in 2 of 10 that did, and only from 450 °C. Of 28 that gave an oxide, another nitride or nothing, it wrongly grew the conductor in 11 (4 with that crowding), and nothing in 14. With O₂ or O₃ as the only co-reactant, all 12 processes of Co, Cu, Ni and W really gave oxides, but it gave the metal in 7. It was off by a mean 122 K (23% of the absolute temperature; +89 K with its sign) in 11 lowest reported temperatures of growth, most of all on the nitrides, against 79 K for guessing their median. In 11 temperatures of decomposition, many only bounds and none on Cu or Ni, it was off by 264 K (51%; +264 K), or 135 K (26%; +84 K) with graphite, against 66 K. Those figures count as 650 °C the 2 that didn't grow below that, and the 7 that didn't decompose (1 with graphite).", "Against the tabulated enthalpies of 26 whole reactions of 12 precursors (halides, carbonyls and RuO₄), for each molecule of precursor, the mean absolute error was 1.57 eV (47% of the mean size) in rev-vdW-DF2, 1.59 (47%) in r²SCAN+rVV10, 1.94 (57%) in optB88-vdW and 1.76 (52%) in RPBE. Every one was too far uphill in every method, so the methods' spread doesn't show this error. VASP repeated three of them in all but RPBE, and was a further 0.05 to 0.36 eV uphill (2% to 13% of the error). In rev-vdW-DF2, 93 differences between them of over 0.3 eV (5.1 on average) were 15% off, and 95% had the right sign. So rev-vdW-DF2 missed our pass mark (0.5 eV and 15%). For 3 that burn two precursors' ligands, the mean absolute error was 5.53 eV (8.9% of the mean size) in rev-vdW-DF2, 4.46 (7.1%) in r²SCAN+rVV10, 5.67 (9.1%) in optB88-vdW and 4.88 (7.8%) in RPBE. So rev-vdW-DF2 missed our pass mark (the same).", "Against 15 barriers of small molecules on Ru, Rh, Ir and NiAl, derived from measurements (three are those of functionals that match molecular beams, one of them RPBE), the mean absolute error was 0.41 eV (46% of the mean size) in rev-vdW-DF2, 0.50 (55%) in r²SCAN+rVV10, 0.35 (39%) in optB88-vdW and 0.16 (18%) in RPBE. On average rev-vdW-DF2 put the 7 from the gas 0.56 eV (77%) too low, the 5 splittings on the surface 0.29 eV (31%) too low and the 3 recombinations 0.28 eV (22%) too high. In rev-vdW-DF2, 29 differences between them of over 0.2 eV (0.87 on average) were 58% off, and 86% had the right sign. So rev-vdW-DF2 missed our pass mark (0.2 eV and 25%, with differences under 50% off and 85% right in sign). RPBE met it. Trends between faces are barely tested. No measured case had a halogen, a precursor or a large ligand, or was on Mo or a silicide.", "Against 9 binding energies of H, O and small molecules on Ru, Rh and Ir, derived from measurements, the mean absolute error was 0.33 eV (29% of the mean size) in rev-vdW-DF2, 0.49 (43%) in r²SCAN+rVV10, 0.33 (29%) in optB88-vdW and 0.29 (25%) in RPBE. In rev-vdW-DF2, all of them were too strong. RPBE's error is mostly that of NH₃ and two alkanes, which it binds too weakly or not at all. In rev-vdW-DF2, 7 differences between them of over 0.2 eV (0.61 on average) were 25% off, and 100% had the right sign. So rev-vdW-DF2 missed our pass mark (0.2 eV and 25%, with differences under 50% off and 85% right in sign). Trends between faces are barely tested. No measured case had a halogen, a precursor or a large ligand, or was on Mo or a compound."], "this_network": {"fragments": 82, "steps": {"with a saddle": 111, "with no saddle on their lowest proposed path": 1, "with an estimated top": 1, "dropped, since a fragment of theirs falls apart by itself": 1}, "layers": 16}, "how_steps_are_given": "Each functional's list is the reaction energy and the barrier (electronic, in eV), and log10 of the rate constant per second at 200, 300 and 400 °C. All are for the bare face, and count from reactants that lie apart, so crowding changes them. A rate is the constant times each reactant's coverage, and a landing's is for one site at its dose's pressure. The bonds and the prefactor are rev-vdW-DF2's, and the prefactor goes with the electronic barrier at 300 °C. The lists of fastest steps rank only scissions, chosen transfers and desorption, and not additions or most other reverse steps, which may be faster.", "cycle": {"simulation": "rev-vdW-DF2's at 400 °C", "outcome": "self-limited growth", "its last cycle's balance for each Co atom, to two figures, without traces but with side reactions, which an endless supply of gas can make huge": "Co(iPr-amd)2(g) + 2 SiH4(g) → CoSi2(s) + 0.61 CH3CHCH2(g) + 0.07 CH3CCH(g) + 4.5 C2H4(g) + 0.2 C2H2(g) + 4 HCN(g) + 6.7 H2(g) + 0.57 CH4(g)", "route": "One closed route along that cycle's net flows, for one unit of CoSi2. Others run beside it, so its net reaction needn't be the balance. On balance this route takes up no H2.", "net": {"reaction": "Co(iPr-amd)2(g) + 2 SiH4(g) → CoSi2(s) + 6 C2H4(g) + 4 HCN(g) + 7 H2(g)", "electronic energy, and free energy at 200, 300 and 400 °C with each gas at 1 bar, in eV": {"rev-vdW-DF2": [9.91, -1.5, -3.53, -5.58], "r²SCAN+rVV10": [11.84, 0.43, -1.61, -3.65], "optB88-vdW": [9.93, -1.49, -3.52, -5.56], "RPBE": [7.66, -3.75, -5.79, -7.83]}, "agreement": "The functionals agree on the sign at 300 °C, where they differ by up to 4.18 eV, or 116% of its mean size.", "by_other_methods": {"about": "Enthalpy at 298 K, partly from measurement. The gases and the solid's free atoms are in each method, in Gaussians, with rev-vdW-DF2's vibrations. The atoms condense by their elements' measured enthalpies of sublimation (CRC Handbook, 2000), and a compound forms from its elements in rev-vdW-DF2. It has no spin–orbit coupling, whose lowering of a heavy atom would put deposition further downhill. No rate or simulation uses it. Against the tabulated enthalpies of 12 reductions of gaseous halides and oxides by H₂, the mean absolute error was 0.46 eV (20% of the mean size) in ωB97M-V, 0.55 (23%) in ωB97M(2) and 0.35 (15%) in CCSD(T). So ωB97M-V missed our pass mark (0.5 eV and 15%). On the 26 reactions by which the slabs' methods were checked, the mean absolute error was 0.72 eV (21% of the mean size) in ωB97M-V, 0.85 (25%) in ωB97M(2) and 0.32 (9.4%) in CCSD(T). On the 3 that burn ligands, the mean absolute error was 1.68 eV (2.7% of the mean size) in ωB97M-V, 1.68 (2.7%) in ωB97M(2) and 0.32 (2.1%) in CCSD(T) (on the 1 that gave a value). No scored case had Rh or Ir. The double hybrid ωB97M(2) can break down on Ni and Co complexes: it gives 4.0 eV for Ni(CO)4 → Ni + 4 CO, over twice CCSD(T)'s 1.9. No scored case had Co.", "enthalpy_at_25_°C_eV": {"ωB97M-V": 8.78, "ωB97M(2)": 8.76}}}, "doses": [{"dose": "Co(iPr-amd)2", "sum": "Co(iPr-amd)2(g) → Co* + 4 HCN(g) + 4 CHCC* + 13 H2(g)", "steps": [{"step": "Co(iPr-amd)2(g) → Co(iPr-amd)2*", "rev-vdW-DF2": [-2.75, 0.0, 3.6, 3.6, 3.6], "r²SCAN+rVV10": [-2.38, 0.0, 3.6, 3.6, 3.6], "optB88-vdW": [-2.88, 0.0, 3.6, 3.6, 3.6], "RPBE": [0.94, 0.94, -16.7, -14.8, -13.4]}, {"step": "Co(iPr-amd)2* → Co(iPr-amd)* + iPr-amd*", "note": "Its top is the highest of several saddles. In DFT further bonds parted beyond its top.", "rev-vdW-DF2": [-3.17, 0.55, 7.4, 8.4, 9.0], "r²SCAN+rVV10": [-3.31, 0.33, 9.7, 10.2, 10.6], "optB88-vdW": [-2.94, 0.47, 8.2, 9.0, 9.6], "RPBE": [-3.39, 0.47, 8.2, 9.0, 9.6], "bonds_at_the_saddle": "Co–N 3.02 Å", "log10_prefactor": 13.1}, {"step": "Co(iPr-amd)* → Co* + iPr-amd*", "rev-vdW-DF2": [-0.39, 0.38, 8.5, 9.1, 9.6], "r²SCAN+rVV10": [-0.41, 0.37, 8.6, 9.2, 9.7], "optB88-vdW": [-0.41, 0.4, 8.3, 9.0, 9.5], "RPBE": [-0.44, 0.56, 6.6, 7.5, 8.2], "bonds_at_the_saddle": "Co–N 2.32 Å", "log10_prefactor": 12.5}, {"step": "iPr-amd* → CH3CH(CH3)NCCH3* + CH3CH(CH3)N*", "times": "2", "rev-vdW-DF2": [-1.03, 0.7, 5.8, 7.0, 7.8], "r²SCAN+rVV10": [-1.13, 0.62, 6.7, 7.7, 8.4], "optB88-vdW": [-1.13, 0.71, 5.7, 6.9, 7.7], "RPBE": [-1.1, 0.91, 3.5, 5.1, 6.2], "bonds_at_the_saddle": "C–N 1.94 Å", "log10_prefactor": 13.1}, {"step": "CH3CH(CH3)NCCH3* → CH3CH(CH2)NCCH3* + H*", "times": "2", "rev-vdW-DF2": [0.25, 0.86, 4.8, 6.2, 7.2], "r²SCAN+rVV10": [0.1, 0.82, 5.2, 6.5, 7.5], "optB88-vdW": [0.34, 0.96, 3.7, 5.3, 6.4], "RPBE": [0.44, 1.01, 3.2, 4.9, 6.1], "bonds_at_the_saddle": "C–H 1.59 Å", "log10_prefactor": 13.7}, {"step": "CH3CH(CH2)NCCH3* → CH3C(CH2)NCCH3* + H*", "times": "2", "rev-vdW-DF2": [0.32, 0.91, 4.5, 5.9, 6.9], "r²SCAN+rVV10": [0.3, 0.96, 3.9, 5.4, 6.5], "optB88-vdW": [0.33, 0.98, 3.7, 5.3, 6.3], "RPBE": [0.48, 1.15, 1.9, 3.8, 5.1], "bonds_at_the_saddle": "C–H 1.49 Å", "log10_prefactor": 13.9}, {"step": "CH3C(CH2)NCCH3* → CH3CNC(CH2)CH2* + H*", "times": "2", "rev-vdW-DF2": [0.1, 0.63, 7.8, 8.7, 9.4], "r²SCAN+rVV10": [-0.12, 0.45, 9.8, 10.4, 10.8], "optB88-vdW": [0.21, 0.82, 5.8, 7.1, 8.0], "RPBE": [0.32, 0.81, 5.9, 7.2, 8.1], "bonds_at_the_saddle": "C–H 1.48 Å", "log10_prefactor": 14.3}, {"step": "CH3CNC(CH2)CH2* → CH2C(CH2)NCCH2* + H*", "times": "2", "rev-vdW-DF2": [0.21, 0.58, 7.2, 8.2, 8.8], "r²SCAN+rVV10": [0.06, 0.51, 8.0, 8.8, 9.4], "optB88-vdW": [0.31, 0.68, 6.2, 7.3, 8.1], "RPBE": [0.33, 0.8, 4.9, 6.3, 7.2], "bonds_at_the_saddle": "C–H 1.54 Å", "log10_prefactor": 13.3}, {"step": "CH2C(CH2)NCCH2* → CH2CNCCH2* + CH2*", "times": "2", "rev-vdW-DF2": [-0.09, 1.37, -0.5, 2.0, 3.7], "r²SCAN+rVV10": [-0.14, 1.38, -0.6, 1.9, 3.6], "optB88-vdW": [-0.13, 1.43, -1.1, 1.5, 3.2], "RPBE": [-0.11, 1.42, -1.0, 1.5, 3.3], "bonds_at_the_saddle": "C–C 2.17 Å", "log10_prefactor": 14.0}, {"step": "CH2CNCCH2* → CH2CNCCH* + H*", "times": "2", "rev-vdW-DF2": [0.51, 0.89, 4.6, 6.0, 7.1], "r²SCAN+rVV10": [0.38, 0.85, 5.0, 6.3, 7.3], "optB88-vdW": [0.57, 0.98, 3.6, 5.2, 6.4], "RPBE": [0.66, 1.04, 3.0, 4.7, 5.9], "bonds_at_the_saddle": "C–H 1.71 Å", "log10_prefactor": 13.8}, {"step": "CH3CH(CH3)N* → CH3CH(CH2)N* + H*", "times": "2", "rev-vdW-DF2": [0.39, 1.16, 1.3, 3.3, 4.6], "r²SCAN+rVV10": [0.17, 1.17, 1.1, 3.1, 4.5], "optB88-vdW": [0.52, 1.25, 0.3, 2.4, 3.9], "RPBE": [0.69, 1.32, -0.4, 1.8, 3.4], "bonds_at_the_saddle": "C–H 1.62 Å", "log10_prefactor": 13.4}, {"step": "CH3CH(CH2)N* → CH3CH(CH)N* + H*", "times": "2", "rev-vdW-DF2": [0.05, 0.44, 9.5, 10.1, 10.6], "r²SCAN+rVV10": [0.04, 0.47, 9.1, 9.8, 10.4], "optB88-vdW": [0.02, 0.46, 9.2, 9.9, 10.4], "RPBE": [0.14, 0.49, 8.9, 9.7, 10.2], "bonds_at_the_saddle": "C–H 1.79 Å", "log10_prefactor": 14.0}, {"step": "CH3CH(CH)N* → CH3C(CH)N* + H*", "times": "2", "rev-vdW-DF2": [-0.01, 0.7, 7.6, 8.6, 9.3], "r²SCAN+rVV10": [-0.18, 0.65, 8.0, 9.0, 9.7], "optB88-vdW": [0.06, 0.8, 6.5, 7.7, 8.6], "RPBE": [-0.01, 0.7, 7.5, 8.5, 9.3], "bonds_at_the_saddle": "C–H 1.48 Å", "log10_prefactor": 14.7}, {"step": "CH2CNCCH* → CHCN* + CH2C*", "times": "2", "rev-vdW-DF2": [0.34, 1.58, -2.3, 0.6, 2.6], "r²SCAN+rVV10": [0.32, 1.62, -2.7, 0.3, 2.4], "optB88-vdW": [0.16, 1.48, -1.2, 1.5, 3.4], "RPBE": [0.11, 1.25, 1.3, 3.5, 5.1], "bonds_at_the_saddle": "N–C 2.24 Å", "log10_prefactor": 14.5}, {"step": "CH3C(CH)N* → CH2C(CH)N* + H*", "times": "2", "rev-vdW-DF2": [0.02, 0.98, 3.6, 5.2, 6.3], "r²SCAN+rVV10": [-0.2, 1.01, 3.3, 4.9, 6.1], "optB88-vdW": [0.13, 1.01, 3.3, 4.9, 6.0], "RPBE": [0.29, 1.11, 2.3, 4.1, 5.3], "bonds_at_the_saddle": "C–H 1.74 Å", "log10_prefactor": 13.8}, {"step": "CH2C(CH)N* → CHC(CH)N* + H*", "times": "2", "rev-vdW-DF2": [0.32, 0.62, 7.8, 8.8, 9.5], "r²SCAN+rVV10": [0.28, 0.67, 7.3, 8.4, 9.1], "optB88-vdW": [0.33, 0.66, 7.4, 8.4, 9.2], "RPBE": [0.36, 0.68, 7.2, 8.3, 9.1], "bonds_at_the_saddle": "C–H 1.82 Å", "log10_prefactor": 14.2}, {"step": "CHC(CH)N* → CHCCH* + N*", "times": "2", "rev-vdW-DF2": [1.44, 1.8, -5.5, -2.2, 0.1], "r²SCAN+rVV10": [1.45, 1.96, -7.2, -3.6, -1.1], "optB88-vdW": [1.28, 1.68, -4.2, -1.1, 1.0], "RPBE": [1.28, 1.81, -5.6, -2.3, 0.1], "bonds_at_the_saddle": "C–N 2.13 Å", "log10_prefactor": 13.6}, {"step": "CHCCH* → CHCC* + H*", "times": "2", "rev-vdW-DF2": [0.08, 0.76, 6.5, 7.7, 8.5], "r²SCAN+rVV10": [-0.1, 0.75, 6.6, 7.8, 8.7], "optB88-vdW": [0.15, 0.85, 5.5, 6.9, 7.9], "RPBE": [0.29, 0.97, 4.2, 5.8, 7.0], "bonds_at_the_saddle": "C–H 1.62 Å", "log10_prefactor": 14.4}, {"step": "CHCN* → CN* + CH*", "times": "2", "rev-vdW-DF2": [0.31, 1.22, 0.4, 2.6, 4.1], "r²SCAN+rVV10": [0.13, 1.36, -1.1, 1.3, 3.1], "optB88-vdW": [0.3, 1.19, 0.7, 2.8, 4.3], "RPBE": [0.24, 1.2, 0.6, 2.7, 4.3], "bonds_at_the_saddle": "C–C 2.38 Å", "log10_prefactor": 13.3}, {"step": "CH2C* → CHC* + H*", "times": "2", "rev-vdW-DF2": [0.41, 1.16, 2.1, 4.0, 5.4], "r²SCAN+rVV10": [0.14, 0.96, 4.3, 5.8, 6.9], "optB88-vdW": [0.56, 1.36, 0.0, 2.3, 3.9], "RPBE": [0.53, 1.21, 1.6, 3.6, 5.1], "bonds_at_the_saddle": "C–H 1.55 Å", "log10_prefactor": 14.3}, {"step": "CHC* → C2* + H*", "times": "2", "rev-vdW-DF2": [0.43, 1.29, 0.8, 3.1, 4.6], "r²SCAN+rVV10": [0.31, 1.4, -0.4, 2.0, 3.7], "optB88-vdW": [0.41, 1.31, 0.6, 2.9, 4.5], "RPBE": [0.49, 1.3, 0.7, 2.9, 4.5], "bonds_at_the_saddle": "C–H 1.61 Å", "log10_prefactor": 14.4}, {"step": "CH2* → CH* + H*", "times": "2", "rev-vdW-DF2": [0.41, 1.3, 0.5, 2.7, 4.3], "r²SCAN+rVV10": [0.22, 1.42, -0.8, 1.7, 3.4], "optB88-vdW": [0.49, 1.29, 0.6, 2.8, 4.4], "RPBE": [0.45, 1.3, 0.5, 2.7, 4.3], "bonds_at_the_saddle": "C–H 1.68 Å", "log10_prefactor": 14.1}, {"step": "CN* + H* → HCN*", "times": "2", "rev-vdW-DF2": [-0.37, 0.52, 7.4, 8.3, 9.0], "r²SCAN+rVV10": [-0.22, 0.87, 3.7, 5.3, 6.4], "optB88-vdW": [-0.38, 0.52, 7.4, 8.3, 9.0], "RPBE": [-0.41, 0.55, 7.1, 8.1, 8.8], "bonds_at_the_saddle": "C–H 1.75 Å", "log10_prefactor": 12.9}, {"step": "C2* + CH* → CHCC*", "times": "2", "rev-vdW-DF2": [-0.5, 1.14, 1.1, 3.2, 4.7], "r²SCAN+rVV10": [-0.31, 1.44, -2.0, 0.6, 2.4], "optB88-vdW": [-0.46, 1.14, 1.2, 3.3, 4.7], "RPBE": [-0.43, 1.18, 0.7, 2.9, 4.4], "bonds_at_the_saddle": "C–C 2.26 Å", "log10_prefactor": 13.3}, {"step": "CH* + N* → HCN*", "times": "2", "rev-vdW-DF2": [0.21, 1.21, 0.3, 2.5, 4.1], "r²SCAN+rVV10": [0.38, 1.49, -2.7, 0.0, 1.9], "optB88-vdW": [0.28, 1.2, 0.4, 2.6, 4.1], "RPBE": [0.14, 1.25, -0.2, 2.1, 3.7], "bonds_at_the_saddle": "C–N 2.18 Å", "log10_prefactor": 13.1}, {"step": "HCN* → HCN(g)", "times": "4", "rev-vdW-DF2": [1.46, 1.46, 2.2, 4.8, 6.6], "r²SCAN+rVV10": [1.75, 1.75, -0.9, 2.2, 4.4], "optB88-vdW": [1.39, 1.39, 3.0, 5.4, 7.1], "RPBE": [0.78, 0.78, 9.4, 10.7, 11.7], "log10_prefactor": 17.6}, {"step": "2 H* → H2*", "times": "13", "rev-vdW-DF2": [0.13, 0.34, 10.7, 11.4, 11.8], "r²SCAN+rVV10": [0.29, 0.49, 9.2, 10.1, 10.7], "optB88-vdW": [0.09, 0.34, 10.7, 11.4, 11.8], "RPBE": [0.07, 0.31, 11.1, 11.7, 12.1], "bonds_at_the_saddle": "H–H 1.38 Å", "log10_prefactor": 14.4}, {"step": "H2* → H2(g)", "times": "13", "rev-vdW-DF2": [0.39, 0.39, 11.3, 11.8, 12.2], "r²SCAN+rVV10": [0.52, 0.52, 9.9, 10.7, 11.2], "optB88-vdW": [0.36, 0.36, 11.6, 12.1, 12.4], "RPBE": [0.22, 0.22, 13.0, 13.1, 13.1], "log10_prefactor": 15.3}]}, {"dose": "SiH4", "sum": "Co* + 2 SiH4(g) → CoSi2(s) + 4 H2(g)", "steps": [{"step": "SiH4(g) → SiH3* + H*", "times": "2", "note": "No minimum was found for SiH4*, whose pieces stand for it.", "rev-vdW-DF2": [-1.28, 0.0, 5.2, 5.1, 5.1], "r²SCAN+rVV10": [-1.64, 0.0, 5.2, 5.1, 5.1], "optB88-vdW": [-1.17, 0.0, 5.2, 5.1, 5.1], "RPBE": [-0.72, 0.0, 5.2, 5.1, 5.1]}, {"step": "SiH3* → SiH2* + H*", "times": "2", "rev-vdW-DF2": [0.03, 0.17, 11.9, 12.2, 12.4], "r²SCAN+rVV10": [-0.13, 0.16, 12.1, 12.3, 12.5], "optB88-vdW": [0.15, 0.2, 11.6, 11.9, 12.2], "RPBE": [0.06, 0.19, 11.7, 12.0, 12.3], "bonds_at_the_saddle": "Si–H 2.33 Å", "log10_prefactor": 13.7}, {"step": "SiH2* → SiH* + H*", "times": "2", "rev-vdW-DF2": [-0.36, 0.02, 12.9, 12.9, 12.9], "r²SCAN+rVV10": [-0.53, 0.0, 13.0, 13.1, 13.1], "optB88-vdW": [-0.28, 0.09, 12.2, 12.3, 12.4], "RPBE": [-0.4, 0.0, 13.0, 13.1, 13.1], "bonds_at_the_saddle": "Si–H 2.02 Å", "log10_prefactor": 13.1}, {"step": "SiH* → Si* + H*", "times": "2", "rev-vdW-DF2": [0.36, 0.63, 7.0, 8.1, 8.9], "r²SCAN+rVV10": [0.41, 0.77, 5.5, 6.9, 7.9], "optB88-vdW": [0.27, 0.56, 7.8, 8.8, 9.5], "RPBE": [0.41, 0.68, 6.4, 7.7, 8.5], "bonds_at_the_saddle": "Si–H 2.20 Å", "log10_prefactor": 13.7}, {"step": "2 H* → H2*", "times": "4", "values": "as above"}, {"step": "H2* → H2(g)", "times": "4", "values": "as above"}, {"step": "Co* → Co(s)", "reaction_energy_eV": {"rev-vdW-DF2": 1.18, "r²SCAN+rVV10": 1.08, "optB88-vdW": 1.07, "RPBE": 1.26}}, {"step": "1/2 Co(s) + Si* → 1/2 CoSi2(s)", "times": "2", "reaction_energy_eV": {"rev-vdW-DF2": -0.68, "r²SCAN+rVV10": -0.55, "optB88-vdW": -0.61, "RPBE": -0.56}}]}, {"dose": "H2", "sum": "4 CHCC* + 10 H2(g) → 6 C2H4(g)", "steps": [{"step": "CHCC* → C2* + CH*", "times": "4", "rev-vdW-DF2": [0.5, 1.64, -4.0, -1.0, 1.1], "r²SCAN+rVV10": [0.31, 1.75, -5.1, -2.0, 0.3], "optB88-vdW": [0.46, 1.6, -3.5, -0.6, 1.4], "RPBE": [0.43, 1.61, -3.6, -0.7, 1.3], "bonds_at_the_saddle": "C–C 2.26 Å", "log10_prefactor": 13.4}, {"step": "H2(g) → H2*", "times": "10", "rev-vdW-DF2": [-0.39, 0.0, 5.8, 5.7, 5.7], "r²SCAN+rVV10": [-0.52, 0.0, 5.8, 5.7, 5.7], "optB88-vdW": [-0.36, 0.0, 5.8, 5.7, 5.7], "RPBE": [-0.22, 0.0, 5.7, 5.5, 5.3]}, {"step": "H2* → 2 H*", "times": "10", "rev-vdW-DF2": [-0.13, 0.21, 12.0, 12.3, 12.5], "r²SCAN+rVV10": [-0.29, 0.2, 12.2, 12.5, 12.7], "optB88-vdW": [-0.09, 0.25, 11.7, 12.0, 12.3], "RPBE": [-0.07, 0.24, 11.8, 12.1, 12.3], "bonds_at_the_saddle": "H–H 1.38 Å", "log10_prefactor": 14.2}, {"step": "C2* + H* → CHC*", "times": "4", "rev-vdW-DF2": [-0.43, 0.86, 4.5, 6.0, 7.1], "r²SCAN+rVV10": [-0.31, 1.09, 2.0, 4.0, 5.4], "optB88-vdW": [-0.41, 0.9, 4.0, 5.7, 6.8], "RPBE": [-0.49, 0.81, 5.0, 6.4, 7.5], "bonds_at_the_saddle": "C–H 1.61 Å", "log10_prefactor": 13.6}, {"step": "CHC* + H* → CH2C*", "times": "4", "rev-vdW-DF2": [-0.41, 0.75, 5.0, 6.4, 7.4], "r²SCAN+rVV10": [-0.14, 0.82, 4.3, 5.8, 6.9], "optB88-vdW": [-0.56, 0.8, 4.6, 6.0, 7.0], "RPBE": [-0.53, 0.68, 5.8, 7.1, 8.0], "bonds_at_the_saddle": "C–H 1.55 Å", "log10_prefactor": 13.0}, {"step": "CH2C* + H* → CH2CH*", "times": "4", "rev-vdW-DF2": [-0.72, 0.57, 8.2, 9.2, 10.0], "r²SCAN+rVV10": [-0.72, 0.6, 7.9, 9.0, 9.8], "optB88-vdW": [-0.64, 0.67, 7.1, 8.3, 9.2], "RPBE": [-0.76, 0.55, 8.4, 9.4, 10.1], "bonds_at_the_saddle": "C–H 1.74 Å", "log10_prefactor": 14.2}, {"step": "CH* + H* → CH2*", "times": "2", "rev-vdW-DF2": [-0.41, 0.88, 4.1, 5.7, 6.9], "r²SCAN+rVV10": [-0.22, 1.2, 0.8, 3.0, 4.6], "optB88-vdW": [-0.49, 0.8, 5.0, 6.5, 7.5], "RPBE": [-0.45, 0.85, 4.4, 6.0, 7.1], "bonds_at_the_saddle": "C–H 1.68 Å", "log10_prefactor": 13.5}, {"step": "CH2* + CH* → CH2CH*", "times": "2", "rev-vdW-DF2": [0.04, 1.2, 0.1, 2.3, 3.9], "r²SCAN+rVV10": [0.27, 1.44, -2.5, 0.2, 2.1], "optB88-vdW": [0.04, 1.18, 0.2, 2.5, 4.0], "RPBE": [0.04, 1.23, -0.3, 2.0, 3.6], "bonds_at_the_saddle": "C–C 2.06 Å", "log10_prefactor": 12.9}, {"step": "CH2CH* + H* → C2H4*", "times": "6", "rev-vdW-DF2": [-0.28, 0.79, 4.6, 6.1, 7.1], "r²SCAN+rVV10": [-0.17, 0.72, 5.4, 6.7, 7.6], "optB88-vdW": [-0.41, 0.9, 3.5, 5.1, 6.3], "RPBE": [-0.44, 0.85, 4.0, 5.5, 6.6], "bonds_at_the_saddle": "C–H 1.46 Å", "log10_prefactor": 13.0}, {"step": "C2H4* → C2H4(g)", "times": "6", "rev-vdW-DF2": [1.42, 1.42, 2.6, 5.1, 6.8], "r²SCAN+rVV10": [1.61, 1.61, 0.6, 3.5, 5.4], "optB88-vdW": [1.48, 1.48, 1.9, 4.5, 6.3], "RPBE": [0.85, 0.85, 8.7, 10.1, 11.1], "log10_prefactor": 17.6}]}]}, "competing_reactions": {"fastest_steps_of_each_reactant_and_ligand": {"Co(iPr-amd)2*": [{"step": "Co(iPr-amd)2* → Co(iPr-amd)* + iPr-amd*", "values": "as above"}, {"step": "Co(iPr-amd)2* + H* → Co(iPr-amd)* + HiPr-amd*", "note": "Its top is the highest of several saddles.", "rev-vdW-DF2": [-3.0, 0.59, 7.1, 8.1, 8.9], "r²SCAN+rVV10": [-3.11, 0.73, 5.7, 6.9, 7.8], "optB88-vdW": [-2.78, 0.62, 6.8, 7.9, 8.6], "RPBE": [-3.03, 0.63, 6.8, 7.8, 8.6], "bonds_at_the_saddle": "Co–N 1.96 Å, N–H 1.52 Å", "log10_prefactor": 13.3}, {"step": "Co(iPr-amd)2* → Co(CH3CH(CH3)NC(CH2)NCH(CH3)CH3)(iPr-amd)* + H*", "rev-vdW-DF2": [-0.19, 0.56, 7.1, 8.0, 8.5], "r²SCAN+rVV10": [-0.34, 0.2, 11.0, 11.1, 11.2], "optB88-vdW": [-0.14, 0.57, 7.0, 7.8, 8.4], "RPBE": [-0.18, 0.8, 4.5, 5.8, 6.7], "bonds_at_the_saddle": "C–H 1.48 Å", "log10_prefactor": 12.9}, {"step": "Co(iPr-amd)2* → Co(iPr-amd)2(g)", "rev-vdW-DF2": [2.75, 2.75, -6.0, -1.0, 2.5], "r²SCAN+rVV10": [2.38, 2.38, -2.1, 2.2, 5.2], "optB88-vdW": [2.88, 2.88, -7.4, -2.1, 1.5], "RPBE": [-0.94, 0.0, 13.0, 13.1, 13.1], "log10_prefactor": 23.2}], "H2*": [{"step": "H2* → 2 H*", "values": "as above"}, {"step": "H2* → H2(g)", "values": "as above"}], "iPr-amd*": [{"step": "iPr-amd* → CH3CH(CH3)NCCH3* + CH3CH(CH3)N*", "values": "as above"}, {"step": "iPr-amd* → CH3CH(CH3)NC(CH2)NCH(CH3)CH3* + H*", "rev-vdW-DF2": [0.39, 1.01, 3.8, 5.3, 6.4], "r²SCAN+rVV10": [0.19, 0.97, 4.2, 5.6, 6.6], "optB88-vdW": [0.49, 1.18, 2.0, 3.8, 5.1], "RPBE": [0.95, 1.54, -1.8, 0.7, 2.4], "bonds_at_the_saddle": "C–H 1.58 Å", "log10_prefactor": 14.2}]}, "the_precursor_alone": {"about": "One dose and purge of the precursor on the clean face at 400 °C, in rev-vdW-DF2's simulation.", "gases_given_off_less_taken_up_per_nm2": {"H2(g)": 13, "HCN(g)": 2.0, "Co(iPr-amd)2(g)": -1.1, "C2H2(g)": 0.29}, "left_on_each_nm2": {"Si*": 6.9, "Co*": 3.9, "CHCC*": 2.9, "CHC(CH)N*": 1.9, "N*": 0.3, "SiN(C(CH3)(NCH(CH3)2))(CH(CH3)2)*": 0.12}, "one_of_its_routes": "Co(iPr-amd)2(g) → Co* + 3 CHC(CH)N* + HCN(g) + 2 CHCC* + 25/2 H2(g)", "steps": [{"step": "Co(iPr-amd)2(g) → Co(iPr-amd)2*", "values": "as above"}, {"step": "Co(iPr-amd)2* → Co(CH3CH(CH3)NC(CH2)NCH(CH3)CH3)(iPr-amd)* + H*", "values": "as above"}, {"step": "Co(CH3CH(CH3)NC(CH2)NCH(CH3)CH3)(iPr-amd)* → Co(iPr-amd)* + CH3CH(CH3)NC(CH2)NCH(CH3)CH3*", "note": "Its lowest proposed path had no saddle. Any further barrier is the height of a pose on that path over the lowest one.", "rev-vdW-DF2": [-2.59, 0.15, 11.0, 11.4, 11.6], "r²SCAN+rVV10": [-2.78, 0.0, 13.0, 13.1, 13.1], "optB88-vdW": [-2.3, 0.19, 10.6, 11.0, 11.3], "RPBE": [-2.26, 0.45, 7.8, 8.7, 9.4], "log10_prefactor": 12.7}, {"step": "Co(iPr-amd)* → Co* + iPr-amd*", "values": "as above"}, {"step": "CH3CH(CH3)NC(CH2)NCH(CH3)CH3* → CH3CH(CH3)NC(CH)NCH(CH3)CH3* + H*", "rev-vdW-DF2": [-0.13, 0.69, 7.4, 8.4, 9.1], "r²SCAN+rVV10": [-0.27, 0.7, 7.3, 8.4, 9.1], "optB88-vdW": [-0.05, 0.8, 6.3, 7.5, 8.4], "RPBE": [-0.04, 0.78, 6.5, 7.7, 8.5], "bonds_at_the_saddle": "C–H 1.75 Å", "log10_prefactor": 14.5}, {"step": "iPr-amd* → CH3CH(CH3)NCCH3* + CH3CH(CH3)N*", "values": "as above"}, {"step": "CH3CH(CH3)NC(CH)NCH(CH3)CH3* → CH3CH(CH3)NC(C)NCH(CH3)CH3* + H*", "rev-vdW-DF2": [-0.02, 0.39, 9.9, 10.5, 10.9], "r²SCAN+rVV10": [-0.07, 0.43, 9.5, 10.2, 10.7], "optB88-vdW": [-0.02, 0.42, 9.6, 10.3, 10.7], "RPBE": [-0.03, 0.43, 9.5, 10.2, 10.7], "bonds_at_the_saddle": "C–H 1.72 Å", "log10_prefactor": 14.0}, {"step": "CH3CH(CH3)NC(C)NCH(CH3)CH3* → CH3CH(CH3)NCC* + CH3CH(CH3)N*", "rev-vdW-DF2": [0.1, 0.75, 5.7, 7.1, 8.0], "r²SCAN+rVV10": [0.14, 0.77, 5.6, 6.9, 7.9], "optB88-vdW": [-0.04, 0.68, 6.5, 7.7, 8.6], "RPBE": [-0.18, 0.68, 6.6, 7.8, 8.6], "bonds_at_the_saddle": "C–N 2.14 Å", "log10_prefactor": 13.7}, {"step": "CH3CH(CH3)NCCH3* → CH3CH(CH2)NCCH3* + H*", "values": "as above"}, {"step": "CH3CH(CH2)NCCH3* → CH3C(CH2)NCCH3* + H*", "values": "as above"}, {"step": "CH3C(CH2)NCCH3* → CH3CNC(CH2)CH2* + H*", "values": "as above"}, {"step": "CH3CNC(CH2)CH2* → CH2C(CH2)NCCH2* + H*", "values": "as above"}, {"step": "CH2C(CH2)NCCH2* → CH2CNCCH2* + CH2*", "values": "as above"}, {"step": "CH3CH(CH3)NCC* → CH3CH(CH3)N* + C2*", "rev-vdW-DF2": [-0.35, 0.59, 7.5, 8.5, 9.3], "r²SCAN+rVV10": [-0.57, 0.56, 7.8, 8.8, 9.5], "optB88-vdW": [-0.42, 0.61, 7.3, 8.4, 9.2], "RPBE": [-0.5, 0.54, 8.1, 9.0, 9.7], "bonds_at_the_saddle": "C–N 1.92 Å", "log10_prefactor": 13.8}, {"step": "CH2CNCCH2* → CH2CNCCH* + H*", "values": "as above"}, {"step": "CH3CH(CH3)N* → CH3CH(CH2)N* + H*", "times": "3", "values": "as above"}, {"step": "CH3CH(CH2)N* → CH3CH(CH)N* + H*", "times": "3", "values": "as above"}, {"step": "CH3CH(CH)N* → CH3C(CH)N* + H*", "times": "3", "values": "as above"}, {"step": "CH2CNCCH* → CHCN* + CH2C*", "values": "as above"}, {"step": "CH3C(CH)N* → CH2C(CH)N* + H*", "times": "3", "values": "as above"}, {"step": "CH2C(CH)N* → CHC(CH)N* + H*", "times": "3", "values": "as above"}, {"step": "CHCN* → CN* + CH*", "values": "as above"}, {"step": "CH2C* → CHC* + H*", "values": "as above"}, {"step": "CHC* → C2* + H*", "values": "as above"}, {"step": "CH2* → CH* + H*", "values": "as above"}, {"step": "CN* + H* → HCN*", "values": "as above"}, {"step": "HCN* → HCN(g)", "values": "as above"}, {"step": "C2* + CH* → CHCC*", "times": "2", "values": "as above"}, {"step": "2 H* → H2*", "times": "25/2", "values": "as above"}, {"step": "H2* → H2(g)", "times": "25/2", "values": "as above"}]}, "by_thermodynamics": {"about": "Each reactant's most favourable overall reaction by itself or with the film, whatever its rate, among the calculated solids and this network's gases, by rev-vdW-DF2's free energy at 300 °C.", "Co(iPr-amd)2": {"reaction": "20 CoSi2(s) + Co(iPr-amd)2(g) → Si3N4(s) + 21 CoSi(s) + 16 SiC(s) + 17 H2(g)", "electronic energy, and free energy at 200, 300 and 400 °C with each gas at 1 bar, in eV": {"rev-vdW-DF2": [-10.47, -21.76, -23.35, -24.94], "r²SCAN+rVV10": [-9.68, -20.98, -22.57, -24.15], "optB88-vdW": [-11.3, -22.59, -24.18, -25.77], "RPBE": [-4.65, -15.94, -17.53, -19.12]}, "agreement": "The functionals agree on the sign at 300 °C, where they differ by up to 6.65 eV, or 30% of its mean size."}, "SiH4": {"reaction": "SiH4(g) → Si(s) + 2 H2(g)", "electronic energy, and free energy at 200, 300 and 400 °C with each gas at 1 bar, in eV": {"rev-vdW-DF2": [-0.24, -0.74, -0.84, -0.94], "r²SCAN+rVV10": [-0.18, -0.69, -0.78, -0.88], "optB88-vdW": [-0.2, -0.7, -0.8, -0.9], "RPBE": [0.0, -0.51, -0.6, -0.7]}, "agreement": "The functionals agree on the sign at 300 °C, where they differ by up to 0.24 eV, or 32% of its mean size."}, "H2": "none"}, "decomposition_in_the_gas": {"method": "Single points in Gaussian bases in our DFT code, on PBE0-D3(BJ) structures, for the single steps that a search with the learned potential OrbMol-v2 found likeliest. Saddles have transition-state theory's rates, and bonds that break without one a ceiling, from rejoining at every collision. The rates are for 10 Pa of the vapour in 100 Pa of N2, and are forward ones alone, so less is lost where the products rejoin. Surfaces, chains and routes of several steps aren't counted, and can be far faster. Against 5 measured rates of silanes' and aluminium alkyls' eliminations at high pressure, the rates were off by a mean factor of 18.1 in ωB97M-V, 19.8 in PBE0-D3(BJ) and 86.0 in r²SCAN-D4. As free-energy barriers, in ωB97M-V, 8 differences between them of over 0.2 eV (0.68 on average) were 29% off, and 100% had the right sign. So ωB97M-V missed our pass mark (tenfold, with differences under 50% off and 85% right in sign). No transition metal's rate was checked, nor the slowing at low pressure. These rates aren't in the simulation.", "Co(iPr-amd)2": {"fastest_at_400_°C": "Co(iPr-amd)2 → CoH(iPr-amd) + CH3CH(CH3)NC(CH3)NC(CH3)CH3", "log10 of the calculated channels' forward rate per second at 200, 300 and 400 °C": {"ωB97M-V": [-5.5, -2.3, 0.0], "PBE0-D3(BJ)": [-6.2, -1.9, 0.3], "r²SCAN-D4": [-5.7, -0.9, 1.3], "ωB97M(2)": [-6.5, -2.5, -0.1]}}, "SiH4": {"fastest_at_400_°C": "SiH4 → SiH2 + H2", "doubts": ["This molecule is one of the check's. At 837 °C and high pressure, ωB97M-V's rate for single molecules is 7.4 times too slow."], "log10 of the calculated channels' forward rate per second at 200, 300 and 400 °C": {"ωB97M-V": [-13.9, -9.4, -6.3], "PBE0-D3(BJ)": [-14.8, -10.2, -6.9], "r²SCAN-D4": [-15.2, -10.5, -7.2], "ωB97M(2)": [-14.9, -10.2, -7.0], "CCSD(T)": [-14.4, -9.8, -6.7]}}, "H2": {"fastest_at_400_°C": "H2 → 2 H", "log10 of a ceiling on the calculated channels' forward rate per second at 200, 300 and 400 °C": {"ωB97M-V": [-39.8, -31.6, -25.8], "PBE0-D3(BJ)": [-38.0, -30.1, -24.5], "r²SCAN-D4": [-39.4, -31.3, -25.6], "ωB97M(2)": [-39.8, -31.6, -25.8], "CCSD(T)": [-40.2, -31.9, -26.1]}}}}, "simulated_growth": {"about": "Simulated every 25 °C. Growth is the metal's atoms a nm² in the last cycle, and counts from 0.15. It's unlimited, as in chemical vapour deposition, if it's over 30 or if a dose of the precursor by itself still deposits over a quarter as much after 200 to 1,900 s of it, on the shared steps, which lack any traps or routes that this cycle's add. That deposit may then still be changing, by tenfold or more. What one reactant deposits otherwise is named at about that share, and etching is a net loss of the metal. Such rates assume an endless supply of gas. Self-limited growth needn't be saturated, since the cycle may clear the residues that stop a reactant by itself. A window is where growth is self-limited, the metal's share of the deposit is within 9 at.% of the film's, the precursor doesn't go on depositing with its residues, and no foreign solid is named. One is named only if it's favoured at the end of every dose (in unlimited growth, of the precursor's), among the elements and the incomplete set of compounds, nearly all binary, that were calculated. The face also has to hold over one atom a nm² of each of its foreign elements, even if only in whole ligands, so a solid may be favoured within a window too. Of several, the one that gains most for each of its atoms is named, though another may be more stable. Where the cycles swing, and no solid passes that test in all of them, one that passes it in over half of them is named. All four functionals put every checked deposition from a halide, a carbonyl or RuO4 too far uphill, by about half of its enthalpy's mean size, so a lack of growth, or etching, may be false even where they agree.", "doubt": "As the precursor lands, a ligand already lets go of much of its hold on the metal, so its binding includes that, and its first barriers aren't those of the whole molecule. Whether a search finds such a form is partly chance, and can make similar precursors' binding differ by over 2 eV. The precursor's carbon has no sink in the model's main runs, so any that stays shuts the face, and limits the growth by assumption. A lack of deposition by the precursor alone, or a window's upper end, is therefore no sign that it's stable. In the other limit, if its carbon can also become graphite with no barrier, which may be too easy, the precursor alone first goes on depositing at 375 °C in rev-vdW-DF2. Only bare C atoms and chains become graphite, so any other fragments can jam the face, and delay that by over 100 K. Each functional takes free Co(iPr-amd)2 at its own lowest spin, with 1 unpaired electron in rev-vdW-DF2, but 3 in r²SCAN+rVV10 and 3 in RPBE. On the face they all began from rev-vdW-DF2's spin, so one that favours another may bind it too weakly, by up to several tenths of an eV. At 475 °C in r²SCAN+rVV10 the cycles don't settle, but swing, and their mean is given. Such swings need the model's uniform layer, and may not be real. Whether rev-vdW-DF2 has a window rests on which adsorbates are assumed to crowd each other.", "rev-vdW-DF2": {"outcomes": {"50 °C": "no growth of CoSi2, with solid SiC favoured", "75 to 350 °C": "no growth of CoSi2, with solid Si3N4 favoured", "375 °C": "self-limited growth, with solid Si3N4 favoured", "400 to 650 °C": "self-limited growth"}, "°C": [100, 150, 200, 250, 300, 350, 400], "Co in a cycle": [0, 0, 0, 0, 0, 0.012, 0.97], "Si in a cycle": [0, 0, 0, 0, 0.0065, 0.024, 1.9], "Co from the precursor alone, with no sink for its carbon": [0, 0, 0, 0, 0, 0, 0], "Co from the precursor alone, if its residues can form solids, and its carbon graphite, with no barrier": [0, 0, 0, 0, 0, 0.015, 0.95], "still_changing_in_the_last_cycle": "50 and 100 °C", "C left in broken ligands by its first dose": [29, 27, 22, 21, 21, 19, 15], "at_350_°C_where_the_cycles_give_no_growth": {"left_on_each_nm2": {"Si*": 15, "CHC(CH)N*": 3.6, "N*": 0.65, "CHCC*": 0.47}, "most_limiting_step": "C2* → 2 C*, in the dose and purge of H2. Its barrier on the bare face is 1.59 eV. Made ten times faster both ways, it raises the growth a few cycles later from 0.012 to 0.13, the most of 44 tried that pile up no residue. Over the last 20 of 200 more cycles the mean growth is 0.14 with that haste, and 0.012 without."}}, "r²SCAN+rVV10": {"outcomes": {"50 °C": "no growth of CoSi2, with solid SiC favoured", "75 to 400 °C": "no growth of CoSi2, with solid Si3N4 favoured", "425 to 450 °C": "self-limited growth, with solid Si3N4 favoured", "475 to 650 °C": "self-limited growth"}, "°C": [100, 150, 200, 250, 300, 350, 400], "Co in a cycle": [0, 0, 0, 0, 0, 0.054, 0.12], "Si in a cycle": [0, 0, 0, 0, 0.0094, 0.11, 0.24], "Co from the precursor alone, with no sink for its carbon": [0, 0, 0, 0, 0, 0, 0], "Co from the precursor alone, if its residues can form solids, and its carbon graphite, with no barrier": [0, 0, 0, 0, 0, 0, 0.041], "still_changing_in_the_last_cycle": "75 °C", "where_the_layer_swings_from_cycle_to_cycle_so_that_the_last_ones'_mean_is_given": "475 °C", "C left in broken ligands by its first dose": [15, 14, 13, 13, 14, 13, 14], "at_400_°C_where_the_cycles_give_no_growth": {"left_on_each_nm2": {"Si*": 15, "CHC(CH)N*": 2.6, "N*": 1.2, "CHCC*": 0.84}, "most_limiting_step": "NH2* + H* → NH3*, in the dose and purge of H2. Its barrier on the bare face is 1.37 eV. Made ten times faster both ways, it raises the growth a few cycles later from 0.12 to 0.3, the most of 46 tried that pile up no residue. Over the last 20 of 200 more cycles the mean growth is 0.3 with that haste, and 0.12 without."}}, "optB88-vdW": {"outcomes": {"50 °C": "no growth of CoSi2, with solid SiC favoured", "75 to 300 °C": "no growth of CoSi2, with solid Si3N4 favoured", "325 to 375 °C": "self-limited growth, with solid Si3N4 favoured", "400 to 650 °C": "self-limited growth"}, "°C": [100, 150, 200, 250, 300, 350, 400], "Co in a cycle": [0, 0, 0, 0, 0.033, 0.49, 1.3], "Si in a cycle": [0, 0, 0, 0.007, 0.065, 0.98, 2.7], "Co from the precursor alone, with no sink for its carbon": [0, 0, 0, 0, -0.0059, 0, 0], "Co from the precursor alone, if its residues can form solids, and its carbon graphite, with no barrier": [0, 0, 0, 0, 0, 0.45, 2.4], "C left in broken ligands by its first dose": [29, 28, 27, 20, 24, 21, 17], "at_300_°C_where_the_cycles_give_no_growth": {"left_on_each_nm2": {"Si*": 15, "CHC(CH)N*": 3.6, "N*": 0.91, "CHCC*": 0.26}, "most_limiting_step": "CH2C* + H* → CH2CH*, in the dose and purge of Co(iPr-amd)2. Its barrier on the bare face is 0.67 eV. Made ten times faster both ways, it raises the growth a few cycles later from 0.033 to 0.17, the most of 38 tried that pile up no residue. Over the last 20 of 200 more cycles the mean growth is 0.18 with that haste, and 0.033 without."}}, "RPBE": {"outcomes": {"50 to 650 °C": "no growth of CoSi2"}, "°C": [100, 150, 200, 250, 300, 350, 400], "Co in a cycle": [0, 0, 0, 0, 0, 0, 0], "Si in a cycle": [0.006, 0, 0, 0, 0, 0, 0], "Co from the precursor alone, with no sink for its carbon": [0, 0, 0, 0, 0, 0, "etches all within reach"], "Co from the precursor alone, if its residues can form solids, and its carbon graphite, with no barrier": [0, 0, 0, 0, 0, 0, 0], "still_changing_in_the_last_cycle": "100 to 125 °C", "C left in broken ligands by its first dose": [0, 0, 0, 0, 0, 0, 0], "at_400_°C_where_the_cycles_give_no_growth": {"left_on_each_nm2": {"Si*": 15}}}, "rev-vdW-DF2, if every adsorbate crowds every other": {"50 to 150 °C": "no growth of CoSi2, with solid C favoured", "175 to 400 °C": "no growth of CoSi2, with solid Si3N4 favoured", "425 °C": "self-limited growth, with solid Si3N4 favoured", "450 to 650 °C": "no growth of CoSi2"}}, "one_simulated_cycle": {"about": "Cycle 7 of rev-vdW-DF2's simulation at 400 °C, on each nm². Only the largest amounts are given.", "doses": [{"dose": "Co(iPr-amd)2", "gases_given_off_less_taken_up": {"H2(g)": 12, "HCN(g)": 2.3, "Co(iPr-amd)2(g)": -0.97, "C2H2(g)": 0.19}, "left_after_its_purge": {"Si*": 15, "CHCC*": 2.7, "CHC(CH)N*": 1.7, "Co*": 0.93, "N*": 0.44, "C2*": 0.066}, "change_in_solids": {"CoSi2(s)": 0.03}}, {"dose": "SiH4", "gases_given_off_less_taken_up": {"H2(g)": 4.0, "SiH4(g)": -1.9, "HCN(g)": 1.2}, "left_after_its_purge": {"Si*": 15, "CHCC*": 3.3, "CHC(CH)N*": 0.68, "N*": 0.28, "C2*": 0.13}, "change_in_solids": {"CoSi2(s)": 0.94}}, {"dose": "H2", "gases_given_off_less_taken_up": {"H2(g)": -9.6, "C2H4(g)": 4.4, "CH3CHCH2(g)": 0.59, "CH4(g)": 0.55, "HCN(g)": 0.31, "CH3CCH(g)": 0.068, "NH3(g)": 0.024}, "left_after_its_purge": {"Si*": 15, "N*": 0.6, "C2*": 0.24, "CHCC*": 0.058}, "change_in_solids": {}}]}, "simulated_window_up_to_400_°C": {"rev-vdW-DF2": "400 °C", "r²SCAN+rVV10": "none", "optB88-vdW": "400 °C", "RPBE": "none", "agreement": "The functionals disagree on whether there is one.", "rev-vdW-DF2, if every adsorbate crowds every other": "none", "what the precursor's own deposition leaves of each window if its carbon can also become graphite with no barrier": {"rev-vdW-DF2": "none", "optB88-vdW": "none"}, "caveat": "Within rev-vdW-DF2's window, a long dose of the precursor by itself favours solid C. It might go on decomposing on that solid, which the model can't show, so a real window may end far lower.", "solids_within_a_cycle": "At 400 °C rev-vdW-DF2 favours solid C after Co(iPr-amd)2, by 0.86 eV an atom; and Si3N4 after SiH4, by 1.01 eV an atom. The model keeps such atoms on top, for another dose to remove, so a real film may be less pure, or that solid.", "self-limited growth, without the window's other conditions": {"rev-vdW-DF2": "375 to 400 °C", "r²SCAN+rVV10": "none", "optB88-vdW": "325 to 400 °C", "RPBE": "none"}}}